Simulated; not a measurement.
{"formula": "NiIrSn2", "space_group": "Pmma", "property": "Mössbauer parameters", "of": {"nucleus": "193Ir"}, "method": {"name": "r²SCAN", "program": "dft", "known_error": "These runs use's own PAW data, which differ from the ground state's."}, "notes": ["Spin–orbit coupling is left out, which can move the gradients at and beside Ir and Sn. In our tests it moved some heavy elements' by next to nothing, and Bi's in Bi₂Se₃ by over half."], "caution": "The crystal's structure or ground state is in some doubt; see the notes after the results.", "structure": {"cell": {"a": 5.462, "b": 3.942, "c": 6.836}, "sites": [["Ni", "2a", 0, 0, 0], ["Ir", "2d", 0, 0.5, 0.5], ["Sn", "2e", 0.25, 0, 0.3226], ["Sn", "2f", 0.25, 0.5, 0.8414]], "relaxed_in": "r²SCAN", "starting_structure": "a guess, made by putting other elements into a known structure and scaling its cell"}, "values": {"sites": {"Ir": {"isomer_shift_mm_per_s": -0.09, "quadrupole_splitting_mm_per_s": -5.61, "Vzz_1e21_V_per_m2": -36.3, "asymmetry": 0.1, "Vzz_axis": "along a (towards a neighbouring Ir)"}}}, "ground_state": {"method": "r²SCAN", "program": "dft", "energy_above_hull_meV_per_atom": 64, "magnetic_order": "none"}, "notes_on_the_results": {"notes": ["The parameters are for atoms at rest. Velocities are for the γ ray of 73 keV. The splitting has the sign of eQVzz, for the ground level's tabulated quadrupole moment Q of +751 mb (Stone, IAEA, INDC(NDS)-0833, 2021).", "By Löwdin's projections in the DFT code, Ir's d orbitals hold 8.20 electrons, and dxy + dx²−y² − (dxz + dyz)/2 − dz² is +0.16, with z along the axis of Vzz. These counts move charge from anions to cations, so they compare only between sites with like neighbours, and to about 0.03 electron. A positive imbalance makes Vzz more positive, but uneven p orbitals, which aren't counted, often outweigh it.", "The isomer shift is against Ir metal, from the density at the nucleus by a straight line that is fitted to the measured shifts of 7 sites. So few sites make the known error itself unsure, and five of them are complex ions, which we calculated in salts of our own choice.", "The remaining notes are on the crystal's structure and ground state.", "The crystal's relaxation began in space group Pmc2_1 with 8 atoms in the primitive cell, and ended within 0.03 Å of the higher symmetry of space group Pmma.", "The crystal lies 64 meV per atom above another structure of this formula, one built by analogy with a form of NiIrGe₂, in space group Pnnm."]}, "run_times": {"this_property": ["r²SCAN single point with electric field gradients (8 atoms, 2,640 k-points): 2.9 min on 4 vCPUs (Intel Xeon).", "r²SCAN single point with electric field gradients on a coarser k-mesh as a check (8 atoms, 1,280 k-points): 1.8 min on 4 vCPUs (Intel Xeon).", "r²SCAN single point (8 atoms, 600 k-points): 66 s on 4 vCPUs (Intel Xeon).", "Together these used 23 vCPU-minutes."]}}